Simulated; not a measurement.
{"formula": "CaZrO3", "space_group": "Pnma", "property": "the elastic constants, and the bulk, shear and Young's moduli, in a hybrid", "method": {"name": "small strains in a hybrid, starting from the crystal as relaxed in HSEsol", "program": "dft", "run_in": "HSEsol", "as_run": ["The DFT code strained the relaxed crystal in HSEsol. Its stresses are corrected for a coarse k-mesh by runs of r²SCAN."], "in_general": "The crystal is strained slightly along each independent direction, in the hybrid that relaxed it and its own magnetic order. Each cell's atoms are relaxed on a coarse k-mesh, and r²SCAN's change of stress on a fine one corrects for that, except in a magnetic or correlated insulator, or where a strain nearly closes r²SCAN's gap. The moduli are Hill's means at 0 K. The DFT code relaxes the crystal and each strained cell's atoms, and gives the stresses. Our own scripts combine them and fit the constants."}, "notes": ["The DFT code strained the relaxed crystal in HSEsol. Its stresses are corrected for a coarse k-mesh by runs of r²SCAN."], "values": {"bulk_modulus_in_GPa": 172, "shear_modulus_in_GPa": 98, "Young's_modulus_in_GPa": 247}, "structure": {"cell": {"a": 5.718, "b": 7.942, "c": 5.532}, "sites": [["Ca", "4c", 0.0512, 0.25, 0.4861], ["Zr", "4a", 0, 0, 0], ["O", "4c", 0.4583, 0.25, 0.6075], ["O", "8d", 0.2006, 0.5573, 0.6981]], "relaxed_in": "HSEsol", "starting_structure": "a measured one from the Crystallography Open Database"}, "notes_on_the_results": {"notes": ["Elastic constants in GPa (atoms relaxed under strains of about 1%, x along a and y in the plane of a and b): C₁₁ = 327, C₁₂ = 95.2, C₁₃ = 125, C₂₂ = 309, C₂₃ = 95.5, C₃₃ = 283, C₄₄ = 88.2, C₅₅ = 103, C₆₆ = 101.", "A polycrystal, by Hill's mean: bulk modulus 172 GPa, shear modulus 98.2 GPa, Young's modulus 247 GPa, Poisson's ratio 0.26.", "Held at HSEsol's lattice and not its own, and with its atoms relaxed, r²SCAN gives a bulk modulus of 182 GPa and a shear modulus of 96.6 GPa."]}, "run_times": {"this_calculation": ["r²SCAN relaxation in a fixed cell for the elastic constants, 7 runs (20 atoms, 72 k-points): from 10 s to 40 s (both of those: 4 steps) on 16 vCPUs, summing to 2.4 min.", "HSEsol relaxation in a fixed cell for the elastic constants, 6 runs (20 atoms, 18 k-points): from 70 s to 5.2 min (both of those: 3 steps) on 16 vCPUs, summing to 19 min.", "r²SCAN single point for the elastic constants, 12 runs (20 atoms): from 4 s (18 k-points) to 9 s (72 k-points) on 4 vCPUs (AMD EPYC), summing to 81 s.", "Together these used 5.7 vCPU-hours."]}}